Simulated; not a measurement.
{"material": "amorphous Al₇₅Hf₁₅Sr₁₀ oxide", "nominal_atomic_percent": {"Al": 29.7, "Hf": 5.94, "O": 60.4, "Sr": 3.96}, "how_its_cells_were_made": "The learned potential PET-MAD-S 1.6 cooled 6 melts of about 101 atoms (starting temperature 3100 to 3600 K) at 68 to 80 K/ps, with its pressure corrected to DFT's, to 45% of their starting temperature, and then to 300 K in a few ps. VASP, in r²SCAN+rVV10 without spin, then relaxed each glass's atoms and volume at 0 K. Springs kept the hot anions from pairing. So fast a quench leaves more disorder than a real glass has, and the composition may really crystallise or unmix.", "cell": "Number 1 of 6. One cell's values scatter about the glass's.", "atoms_in_the_cell": {"Al": 30, "Hf": 6, "O": 61, "Sr": 4}, "structure": {"method": "A learned potential's quench, last relaxed in r²SCAN+rVV10 by our DFT code.", "cubic_cell_side_angstrom": 10.668, "positions_angstrom": {"Al": [[1.87, 6.62, 7.0], [9.42, 9.38, 2.73], [0.6, 5.34, 4.98], [2.72, 9.03, 0.69], [3.91, 4.87, 8.03], [9.98, 2.51, 10.46], [7.1, 2.16, 1.72], [1.43, 2.08, 5.33], [3.27, 6.38, 0.99], [6.46, 8.08, 2.1], [8.01, 6.52, 4.65], [3.68, 8.42, 3.46], [0.38, 8.92, 8.11], [1.47, 10.31, 3.26], [5.27, 0.39, 10.01], [6.19, 10.43, 3.5], [10.05, 8.09, 0.01], [8.82, 4.04, 3.33], [10.42, 1.84, 2.6], [7.57, 10.01, 10.52], [3.25, 5.6, 4.39], [7.65, 1.49, 8.4], [1.41, 4.79, 9.65], [10.04, 0.58, 7.65], [0.24, 10.59, 0.06], [5.55, 3.32, 9.83], [8.67, 6.29, 1.51], [3.8, 10.57, 5.66], [0.8, 4.88, 1.99], [10.27, 8.47, 5.39]], "Hf": [[9.58, 5.76, 8.78], [6.19, 6.7, 10.01], [3.75, 8.45, 8.51], [9.33, 2.93, 5.98], [6.88, 4.71, 7.16], [5.67, 4.91, 2.07]], "O": [[3.33, 7.53, 10.29], [6.78, 10.64, 8.92], [7.36, 6.68, 2.95], [2.29, 5.31, 5.86], [6.59, 0.61, 0.58], [9.71, 5.04, 2.19], [5.2, 9.1, 2.82], [0.54, 3.6, 5.28], [6.16, 1.39, 3.0], [7.65, 9.58, 2.88], [9.33, 2.45, 3.9], [0.83, 1.57, 10.63], [1.58, 5.51, 3.45], [9.88, 7.86, 8.81], [5.2, 6.84, 1.39], [10.39, 0.09, 1.99], [9.27, 9.78, 10.53], [1.09, 1.27, 3.82], [0.99, 8.93, 0.1], [3.07, 1.55, 5.76], [8.47, 1.15, 6.86], [7.19, 3.76, 2.88], [2.7, 3.9, 8.9], [8.93, 2.27, 1.26], [0.13, 9.25, 3.92], [4.48, 4.54, 3.73], [10.13, 9.61, 6.74], [6.95, 8.43, 0.38], [3.94, 7.16, 4.55], [6.88, 6.26, 5.93], [10.46, 4.05, 9.8], [3.89, 9.95, 10.14], [6.84, 2.98, 8.69], [9.09, 4.34, 7.38], [2.44, 10.44, 1.78], [2.85, 9.75, 4.36], [2.8, 7.82, 2.05], [1.88, 8.33, 7.55], [8.63, 8.09, 5.02], [5.52, 10.51, 5.15], [3.53, 6.53, 7.74], [7.39, 3.38, 5.75], [0.92, 5.85, 8.32], [4.49, 1.91, 9.73], [1.6, 5.59, 0.57], [0.41, 6.95, 5.83], [4.96, 4.11, 6.89], [7.57, 6.09, 8.64], [7.26, 5.58, 0.67], [5.67, 8.02, 8.56], [0.83, 3.15, 2.02], [0.37, 1.66, 6.72], [0.55, 10.51, 8.81], [9.27, 5.19, 4.66], [3.87, 4.72, 1.17], [9.24, 1.51, 9.17], [3.92, 10.1, 7.33], [5.18, 5.0, 9.35], [9.6, 6.38, 10.66], [5.95, 3.21, 0.85], [9.5, 7.92, 1.77]], "Sr": [[2.49, 1.44, 8.36], [2.97, 2.26, 1.3], [5.33, 2.65, 4.93], [6.9, 8.9, 6.68]]}}, "density": {"method": "The volume that VASP's r²SCAN+rVV10 gave after the learned potential's quench.", "known_error": "It was 4% from the measured density (root mean square) in 45 oxide glasses and dense films.", "g_per_cm3": 4.39}, "thermal_conductivity": {"method": "Calculated by the harmonic theory of Allen and Feldman, in r²SCAN+rVV10 without spin, by our plane-wave PAW DFT code. That relaxed the cell's atoms again at its volume, to 0.003 eV/Å, and found its force constants by perturbation theory, at 500 eV and Γ. They were interpolated to 4×4×4 wavevectors, with the long-ranged forces of the Born charges. A mode's diffusivity sums its couplings to the others by the heat flux, and we gave that sum's delta function a Gaussian's standard deviation of 1.4 meV, which is four spacings of the lower half of the modes. The modes have Bose–Einstein statistics, and the structure is frozen at every temperature. Anharmonicity, the long free paths of sound waves, any electrons' heat and a film's interfaces are left out.", "known_error": "It usually reads low, and it failed its check on films. For about 55 bulk oxide glasses at room temperature, it gave a median 0.8 of the measured value, and 0.65 to 1.1 for eight in ten. About a quarter of those were measured as diffusivities, which we multiplied by our own heat capacities. For 19 oxide and nitride films the median was 0.8 too, but that range was 0.5 to 1.6, and it predicted the changes between one laboratory's films no better than assuming none. In–Zn and In–Ga–Zn oxides read 0.45 to 0.75, and no oxide of Hf or Zr could be checked. Other temperatures are nearly unchecked, and the cold values can be much lower still, as Si₃N₄'s was at 100 K.", "at_300_k_w_per_m_k": 1.02, "along_x_y_and_z_at_300_k_w_per_m_k": [1.02, 1.04, 0.987], "by_temperature_w_per_m_k": {"100 K": 0.415, "150 K": 0.634, "200 K": 0.801, "250 K": 0.926, "300 K": 1.02, "400 K": 1.14, "500 K": 1.21, "600 K": 1.25}}, "dielectric_response": {"method": "Perturbation theory in r²SCAN+rVV10 by our DFT code, on a shifted 2×2×2 mesh, with the ions' part from the harmonic modes at Γ. One soft mode can dominate that part in a cell.", "known_error": "These weren't themselves checked against measurements. In 356 oxide cells both constants were a median 2% above those of a method in VASP, whose static constant erred by about 25% against measured oxides. That one was 1.6 to 1.8 times too high for five of nine films with much La or Zr, and only 0.4 to 0.6 of the four highest measured constants, those of Nb₂O₅, SrTa₂O₆, LaLuO₃ and a bismuth borate.", "electronic_dielectric_constant": 3.03, "static_dielectric_constant": 10.3, "mean_born_charges_e": {"Al": 2.74, "Hf": 4.49, "O": -1.95, "Sr": 2.54}}, "run_times": ["r²SCAN+rVV10 relaxation, perturbation theory with a field and Allen–Feldman sums in our DFT code (101 atoms): 535 s on 16 vCPUs (AMD EPYC)."]}